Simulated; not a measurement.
{"formula": "Sr2CaTi3O9", "space_group": "P4/mmm", "property": "spin–orbit splittings at the band edges", "method": {"name": "r²SCAN with spin–orbit coupling", "program": "dft", "known_error": "In our tests on 11 semiconductors with no atom heavier than tellurium, r²SCAN's split-off energies were typically 5% under the measured ones (in Carrier and Wei, arXiv:cond-mat/0403409), while its gaps are usually too narrow, and its spin splittings have had only one test against measurement (Sakano et al., arXiv:1205.3005)."}, "notes": ["The bands, and so the gap, were made self-consistent with spin–orbit coupling, with no atom moved.", "The crystal has an inversion, which with time reversal keeps every level twofold, so no band's spins are split.", "The remaining notes are on the crystal's structure and ground state.", "The gap in r²SCAN is typically 20 to 30% too narrow, by our tests."], "structure": {"cell": {"a": 3.889, "c": 11.664}, "sites": [["Sr", "2g", 0, 0, 0.3318], ["Ca", "1a", 0, 0, 0], ["Ti", "1d", 0.5, 0.5, 0.5], ["Ti", "2h", 0.5, 0.5, 0.1638], ["O", "1c", 0.5, 0.5, 0], ["O", "2e", 0, 0.5, 0.5], ["O", "2h", 0.5, 0.5, 0.3321], ["O", "4i", 0, 0.5, 0.1622]], "relaxed_in": "r²SCAN", "starting_structure": "a calculated one from the Materials Project"}, "values": {"r²SCAN_gap_without_the_coupling_eV": 2.28, "r²SCAN_gap_with_the_coupling_eV": 2.26, "valence_top_at": "A", "conduction_bottom_at": "Γ", "valence_spin_splitting_meV": 0, "valence_spin_splitting_coefficient_α_eV_Å": 0, "conduction_spin_splitting_meV": 0, "conduction_spin_splitting_coefficient_α_eV_Å": 0}, "ground_state": {"method": "r²SCAN", "program": "dft", "energy_above_hull_meV_per_atom": 23, "magnetic_order": "none"}, "notes_on_the_results": {"notes": ["Without the coupling, neither edge is a threefold level that lies clear of the other bands, so no split-off energy is given.", "The remaining notes are on the crystal's structure and ground state.", "Another structure of this formula, one from the Materials Project in space group Pm, lies 11 meV per atom below the crystal."]}, "run_times": {"this_property": ["r²SCAN+SOC single point with band energies (15 atoms, 50 k-points, with a search for the band edges over many further k-points): 11 s on 16 vCPUs (AMD EPYC)."]}}